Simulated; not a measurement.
{"formula": "MgWO4", "space_group": "P2/c", "property": "the elastic constants, and the bulk, shear and Young's moduli", "method": {"name": "small strains, starting from the crystal as relaxed in PBE+U (U = 6.2 eV on W)", "program": "our DFT code", "run_in": "PBE+U", "as_run": ["Our DFT code strained the relaxed crystal, in PBE+U."], "in_general": "The cell is strained slightly along each independent direction, its atoms are relaxed, and the elastic constants are read from the stresses, in the ground state's own method and magnetic order. The moduli are Hill's means for a dense polycrystal at 0 K. They say how a perfect crystal gives at first, and nothing of when it yields or breaks. Our DFT code, VASP or ABINIT gives the forces and stresses, and our own scripts fit the constants to them. Outside our DFT code they also relax the atoms, and they correct VASP's stress for its cutoff."}, "notes": ["Our DFT code strained the relaxed crystal, in PBE+U."], "values": {"bulk_modulus_in_GPa": 134, "shear_modulus_in_GPa": 62, "Young's_modulus_in_GPa": 162}, "structure": {"cell": {"a": 4.739, "b": 5.743, "c": 4.986, "beta": 90.81}, "sites": [["Mg", "2e", 0, 0.1707, 0.25], ["W", "2f", 0.5, 0.6806, 0.25], ["O", "4g", 0.2426, 0.1248, 0.6004], ["O", "4g", 0.2859, 0.3921, 0.0638]], "relaxed_in": "PBE+U (U = 6.2 eV on W)", "starting_structure": "a measured one from the Crystallography Open Database"}, "notes_on_the_results": {"notes": ["Elastic constants in GPa (atoms relaxed under strains of about 1%, x along a and y in the plane of a and b): C₁₁ = 210, C₁₂ = 88.8, C₁₃ = 91.9, C₂₂ = 204, C₂₃ = 85.5, C₃₃ = 270, C₄₄ = 70.1, C₅₅ = 82.3, C₆₆ = 40.1, C₁₅ = 11.0, C₂₅ = −0.5, C₃₅ = 20.6, C₄₆ = −16.9.", "A polycrystal, by Hill's mean: bulk modulus 134 GPa, shear modulus 62.3 GPa, Young's modulus 162 GPa, Poisson's ratio 0.30."]}, "run_times": {"this_calculation": ["Our DFT code, PBE+U relaxation in a fixed cell for the elastic constants, 6 runs (12 atoms, 150 k-points): from 9 s (6 steps) to 28 s (8 steps) on 16 vCPUs, summing to 1.9 min.", "Our DFT code, PBE+U relaxation in a fixed cell for the elastic constants, 3 runs (12 atoms, 150 k-points): from 11 s (2 steps) to 93 s (6 steps) on 4 vCPUs (AMD EPYC), summing to 3.2 min.", "Together these used 43 vCPU-minutes."]}}